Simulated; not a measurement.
{"formula": "LiLaTe", "space_group": "P-6m2", "property": "band gap", "method": {"name": "HSE06, without phonons or spin–orbit coupling, but for the values that name the coupling", "program": "dft", "known_error": "In our tests HSE06 closed several narrow gaps, of up to 0.3 eV, and an optical one of 0.75 eV. A zero can also be false where the real crystal has a lower symmetry."}, "notes": ["The calculation keeps the crystal's symmetry, so it could miss a gap that needs orbitals or charges to order, or atoms to pair."], "caution": "The crystal's structure or ground state is in some doubt; see the notes after the results.", "values": {"band_gap_eV": 0.0, "band_gap_with_spin_orbit_eV": 0.0}, "structure": {"cell": {"a": 4.509, "c": 4.332}, "sites": [["Li", "1a", 0, 0, 0], ["La", "1d", "1/3", "2/3", 0.5], ["Te", "1e", "2/3", "1/3", 0]], "relaxed_in": "r²SCAN+rVV10", "starting_structure": "a calculated one from the Alexandria database"}, "ground_state": {"method": "r²SCAN+rVV10", "program": "dft", "energy_above_hull_meV_per_atom": 9, "band_gap_eV": 0.0, "band_gap_with_spin_orbit_eV": 0.0, "magnetic_order": "none"}, "notes_on_the_results": {"notes": ["The valence and conduction bands overlap, by at least 0.21 eV.", "When HSE06 is made self-consistent with spin–orbit coupling, any gap is still under 0.05 eV.", "The remaining notes are on the crystal's structure and ground state.", "The ground state's bands, in r²SCAN+rVV10, touch or overlap only slightly, and that functional can close a real gap."]}, "run_times": {"this_property": ["HSE06 single point with band energies (3 atoms, 252 k-points, bands at 7 k-points): 19 s on 16 vCPUs (Intel Xeon).", "HSE06+SOC single point with band energies (3 atoms, 252 k-points, bands at 3 k-points): 2.1 min on 16 vCPUs (Intel Xeon).", "Together these used 39 vCPU-minutes."]}}